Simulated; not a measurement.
{"formula": "K2HgSnTe2Se2", "space_group": "Fmm2", "property": "orbital make-up of the electronic states", "method": {"name": "r²SCAN+rVV10, with Löwdin's projections of the states", "program": "our DFT code", "known_error": "In our tests on 61 crystals, our DFT code and VASP agreed within 0.05 eV on a centre and 1 point on a share nine times in ten, but another choice of orbitals often changes a share by 10 to 60% of itself, and typically moves a centre by 0.1 eV, or by 0.3 for an early metal's d and 0.7 for a metal's p."}, "notes": ["Our DFT code projects the states on free atoms' orbitals, made orthogonal by Löwdin's method, and our own script averages over energy, so counts and shares are approximate.", "A shell's centre is the mean energy of the middle 80% of its filled states, over all its element's atoms, and its marks are the means around their 10% and 90% points. Its count includes its share of the bonds, so a formally empty shell has one too.", "Energies are from the valence-band top, and states are counted down to −17 eV. A shell may have gaps between its marks, so its centre is a mean and needn't be a level. Weight in a distant band can pull a mark far out, and the centre too.", "The shares of the highest filled and the lowest empty state are means over any states that are degenerate with them. Those within 0.3 eV can differ, since a flatter band nearby can outweigh that state.", "The rest of the states lies in shells that aren't named, such as most elements' outer s, or in no orbital, as between the atoms. Most metals' empty p shells aren't projected on, so their neighbours' counts and shares take in part of that weight.", "These states are calculated without spin–orbit coupling, which would split Hg 5d, Se 4p, Sn 5p and Te 5p.", "The remaining notes are on the crystal's structure and ground state.", "Without spin–orbit coupling, a narrow gap in r²SCAN+rVV10 of a compound of Sb, Te, Hg or Tl can be too wide as well as too narrow."], "values": {"filled_shells": {"K 3p": {"electrons_per_atom": 6.0, "centre_eV": -13.65, "lower_mark_eV": -13.8, "upper_mark_eV": -13.5}, "Hg 5d": {"electrons_per_atom": 10.0, "centre_eV": -6.27, "lower_mark_eV": -6.6, "upper_mark_eV": -5.6}, "Sn 5s": {"electrons_per_atom": 1.3, "centre_eV": -7.58, "lower_mark_eV": -12.6, "upper_mark_eV": -5.6}, "Sn 5p": {"electrons_per_atom": 2.2, "centre_eV": null, "lower_mark_eV": null, "upper_mark_eV": -1.9}, "Te 5s": {"electrons_per_atom": 1.8, "centre_eV": -10.34, "lower_mark_eV": -10.9, "upper_mark_eV": -6.5}, "Te 5p": {"electrons_per_atom": 4.7, "centre_eV": -1.57, "lower_mark_eV": -4.4, "upper_mark_eV": -0.3}, "Se 4p": {"electrons_per_atom": 4.8, "centre_eV": -1.73, "lower_mark_eV": -4.4, "upper_mark_eV": -0.5}}, "shares_within_0.3_eV_of_the_valence_band_top_percent": {"Te 5p": 66, "Se 4p": 26, "Hg 5d": 3, "Sn 5p": 1, "the rest": 3}, "shares_within_0.3_eV_of_the_conduction_band_bottom_percent": {"Te 5p": 27, "Se 4p": 24, "Sn 5s": 23, "Sn 5p": 2, "the rest": 23}, "shares_of_the_highest_filled_state_percent": {"Te 5p": 83, "Se 4p": 9, "Hg 5d": 4, "Sn 5p": 1, "the rest": 3}, "shares_of_the_lowest_empty_state_percent": {"Sn 5s": 27, "Se 4p": 25, "Te 5p": 23, "Sn 5p": 1, "the rest": 24}}, "structure": {"cell": {"a": 11.694, "b": 11.849, "c": 7.205}, "sites": [["K", "8b", 0.25, 0.25, 0], ["Hg", "4a", 0, 0, 0.0083], ["Sn", "4a", 0, 0, 0.4905], ["Te", "8d", 0.1806, 0, 0.7409], ["Se", "8c", 0, 0.1694, 0.2712]], "relaxed_in": "r²SCAN+rVV10", "starting_structure": "a calculated one from the Open Quantum Materials Database"}, "ground_state": {"method": "r²SCAN+rVV10", "program": "our DFT code", "energy_above_hull_meV_per_atom": 14, "magnetic_order": "none"}, "notes_on_the_results": {"notes": ["Part of Sn 5p lies far down, among the s bands, which pull its lower mark down to −11.7 eV, and can pull its centre too, which comes out at −4.50 eV, so neither is given as a value.", "The highest energy at which K 3p holds most of the states is −13.48 eV, and the next band begins 0.60 eV above that."]}, "run_times": {"this_property": ["Our DFT code, r²SCAN+rVV10 single point with density of states (8 atoms, 5×5×5 k-mesh, 10×10×10 k-mesh for the density of states): 63 s on 16 vCPUs (Intel Xeon)."]}}